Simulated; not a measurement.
{"property": "XPS core-level shifts at a defect", "host": "rutile SnO₂", "formula": "SnO2", "space_group": "P4_2/mnm", "defect": "W on a site of Sn", "symbol": "W_Sn(+2)", "charge": 2, "series": ["Core-level shifts of the host's atoms around a guest on a site of Sn in rutile SnO₂"], "method": "Every value is calculated by DFT, and not measured, in the plane-wave PAW program VASP 6.6.1. The cell has 120 sites, on a lattice from r²SCAN in our DFT code, with one mean-value k-point, a cutoff of 410 eV and the PAW files O, Sn_d and W_sv. The start is the lowest state of this charge in an earlier search of many sites, shapes and spins, in r²SCAN and HSE06. Its relaxation is in the meta-GGA r²SCAN, as a closed shell. That state's bonds, charges and core levels are used to choose at most three atoms, within 5.5 Å of the defect. On that structure, r²SCAN, the screened hybrid HSE06 and the GGA PBEsol give each one's binding energy as the difference of two total energies (ΔSCF), without and with a whole core hole. Its electron leaves the cell, the valence electrons relax, and the atoms and the other core electrons are held. The hole has no spin, and there is no spin–orbit coupling. Such an energy holds a constant of the PAW file, so only its shift is given, from a reference in the same supercell. Our own code aligns each cell with the perfect one by its far atoms' core levels, and takes out the potential of a charged defect's images, as Kumagai and Oba's point charges (Phys. Rev. B 89, 195205) in the crystal's calculated static permittivity. Bader charges are from critic2, with the smooth valence density summed in the whole density's basins, so they can differ from all-electron ones. The warm-ups start from neutral atoms' density, which in a charged cell draws a harmless warning from VASP's mixer (BRMIX).", "definitions": "A positive shift is to a higher binding energy. It's that between two peaks of one sample, with one Fermi level, in the limit of few defects. A defect that moves the Fermi level also moves all the peaks together, which isn't counted. A charged defect's own potential is counted, with no screening by free carriers or by a nearby defect of the other sign. The initial-state part is from the Kohn–Sham core level in the ground state, and the screening part is the rest, which is negative where the electrons screen the hole better than at the reference. The final state is the one that an SCF with a closed shell reached, and there are no satellites, widths or intensities. Few atoms lie beside a dilute defect, so a shift doesn't show that its peak could be seen. A small v is a vacancy.", "lab_check": "This method missed its lab check, whose mark was a mean miss of 25%. On 36 shifts of a host's atom with one or two known bonds changed, r²SCAN's mean miss was 0.63 eV, or 56% of the measured shifts' mean size (59% in HSE06 and 52% in PBEsol). Of the 34 that were measured at 0.3 eV or more, it gave 33 the right sign and 1 almost no shift, but it gave the smaller shift of Si–H in silicon the wrong sign. All are lines of O, C, Si, Ge or As, so no metal's line was checked, and none was measured at a lone defect in a bulk crystal. They are of the same bond at a surface, at an interface or in a film, where its strain, screening and charge differ. Our shift was too large in 13 of the 14 where our defect was charged (mostly O–H), and too small in 15 of the 22 where it was neutral. On 6 shifts between two forms of a guest, mostly in heavily doped or implanted samples, r²SCAN's mean miss was 2.55 eV (89%), with every sign right. Most of that miss is from two shifts in SiO₂ between forms of opposite charge, which it made about 2.5 times too large.", "known_error": "In our tests in r²SCAN, a cell about twice as large moved 35 shifts at 16 charged defects by a mean 0.02 eV (1.5% of their mean size) and at most 0.08, and 12 shifts at 6 neutral ones by a mean 0.04 eV (6%) and at most 0.15, at a deep defect in silicon. A cutoff of 600 eV with harder PAW files for the light elements moved 20 shifts by a mean 0.01 eV (0.7%). Like atoms' core levels in the perfect cells differ by up to 0.04 eV, and mostly by under 0.01, so a shift of under 0.1 eV means little. Searching 47 defects again, with three times the random moves, found a state that was over 0.1 eV lower at 5 of their 154 stable charges (3%), all in oxides.", "notes": ["W's own line isn't given, as this defect is the reference for W's other forms in this crystal."], "lines": [{"line": "O 1s", "atom": "O2", "which": "the O whose bonds the defect changes most, or one of several such, which is on or near a site of its own, 1.9 Å from the nearest part of the defect", "neighbours_in_r²SCAN": "1 W at 1.93 Å and 2 Sn at 2.17 to 2.18 Å", "Bader_charge_in_r²SCAN_e": -1.19, "against": "the line of O in the perfect crystal", "shift_eV": {"r²SCAN": 1.16, "HSE06": 1.2, "PBEsol": 1.08}, "agreement_between_methods": "The three methods agree on the sign. They span 0.12 eV, or 10% of their mean size.", "parts_in_r²SCAN_eV": {"initial_state": 1.52, "screening": -0.36}, "alignment_and_images_included_in_r²SCAN_eV": 0.56, "reference_sites_in_r²SCAN": [{"neighbours": "3 Sn at 2.06 to 2.07 Å", "Bader_charge_e": -1.29}]}, {"line": "Sn 3d", "atom": "Sn9", "which": "of the Sn at and around the defect, the one with the largest initial-state shift, which is on or near a site of its own, 3.2 Å from the nearest part of the defect", "neighbours_in_r²SCAN": "6 O at 2.03 to 2.18 Å", "Bader_charge_in_r²SCAN_e": 2.57, "against": "the line of Sn in the perfect crystal", "shift_eV": {"r²SCAN": 0.99, "HSE06": 1.02, "PBEsol": 0.93}, "agreement_between_methods": "The three methods agree on the sign. They span 0.09 eV, or 9% of their mean size.", "parts_in_r²SCAN_eV": {"initial_state": 1.07, "screening": -0.08}, "alignment_and_images_included_in_r²SCAN_eV": 0.53, "reference_sites_in_r²SCAN": [{"neighbours": "6 O at 2.06 to 2.07 Å", "Bader_charge_e": 2.58}]}], "structure_in_r²SCAN": {"shape": "One W lies on a 6-fold site of Sn, with 6 O at 1.93 to 1.95 Å.", "largest_force_eV_per_Å": 0.02, "triplet_above_the_closed_shell_at_this_structure_and_k_point_eV": 2.3, "nearest_and_most_shifted_atoms": {"columns": "atom, x, y and z (Å from the defect's middle), Bader charge (e), and initial-state shift (eV; O 1s and Sn 3d) from its own site in the perfect crystal, or for one of the defect's own atoms from its reference", "rows": ["W1 0.000 0.000 0.000 +3.11 –", "O2 -0.898 0.894 -1.452 -1.19 +1.52", "O3 -0.898 0.894 1.453 -1.19 +1.52", "O4 0.900 -0.894 -1.453 -1.19 +1.52", "O5 0.899 -0.894 1.454 -1.19 +1.52", "O6 -1.377 -1.387 0.000 -1.21 +1.33", "O7 1.378 1.386 0.000 -1.21 +1.32", "Sn8 0.001 -0.001 3.221 +2.57 +1.07", "Sn9 0.001 0.000 -3.222 +2.57 +1.07", "O10 -3.318 1.469 0.000 -1.27 +0.61", "O11 3.319 -1.469 0.000 -1.27 +0.61", "O12 -1.472 3.319 0.000 -1.27 +0.62", "O13 1.473 -3.318 0.000 -1.27 +0.62", "Sn14 -2.388 -2.399 -1.608 +2.58 +0.69", "Sn15 2.390 2.398 -1.608 +2.58 +0.69", "Sn16 2.389 2.398 1.609 +2.58 +0.69"]}, "primitive_cell_Å": ["0.0000 0.0000 3.2007", "4.7596 0.0000 0.0000", "0.0000 4.7596 0.0000"], "supercell_matrix": [[-2, 2, -1], [2, -1, -2], [-2, -2, 1]], "nearest_image_Å": 12.4}, "run_times": ["r²SCAN relaxation in VASP, with core levels and a triplet's single point (120 atoms): 523 s on 16 vCPUs (AMD EPYC).", "r²SCAN relaxation of the perfect cell in VASP, with core levels (120 atoms): 275 s on 16 vCPUs (AMD EPYC).", "r²SCAN single point in VASP, and its Bader charges in critic2, 2 runs (120 atoms): 169 to 177 s each on 16 vCPUs (AMD EPYC).", "r²SCAN single points without a core hole and with each, in VASP, from a semilocal warm-up, 3 runs (120 atoms): 376 to 522 s each on 16 vCPUs (AMD EPYC).", "HSE06 single point without a core hole, in VASP, from a semilocal warm-up, 2 runs (120 atoms): 693 to 882 s each on 16 vCPUs (AMD EPYC).", "HSE06 single point with a core hole, in VASP, from a semilocal warm-up, 4 runs (120 atoms): 769 to 1,626 s each on 16 vCPUs (AMD EPYC, Intel Xeon).", "PBEsol single points without a core hole and with each, in VASP, from a semilocal warm-up, 3 runs (120 atoms): 220 to 293 s each on 16 vCPUs (AMD EPYC).", "PBEsol single point without a core hole, in VASP, from a semilocal warm-up (120 atoms): 95 s on 16 vCPUs (Intel Xeon)."]}